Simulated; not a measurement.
{"formula": "MnPO4·H2O", "space_group": "C2/c", "property": "electronic permittivity and Born charges", "method": {"name": "HSE06 perturbation theory, with the ions held, on the structure from r²SCAN+U (U = 1.7 eV on Mn), in its magnetic order", "program": "dft", "known_error": "In our tests of HSE06 on 15 magnetic insulators, beside four in which it gave no value or didn't finish, the electronic permittivity was typically 6% from the measured one, and no crystal's mean error was much over 10%, except in two compounds of Eu, whose values were 20 and 51% too high, but no tested crystal was molecular or hydrogen-bonded."}, "notes": ["The indices and the reflectance, at normal incidence, hold well below the gap and above the vibrations, and the polarisability is by Clausius and Mossotti's relation. A single permittivity is a mean over directions, and the single index and the reflectance follow from the mean electronic permittivity. The principal indices are listed lowest first, and the birefringence is their spread.", "Tensors have x along a and y in the plane of a and b, and a Born tensor is that of the atom at its site's listed position, with a row for each direction of the field. An element's sites are numbered in the structure's order.", "The structure's stability wasn't tested in HSE06.", "The remaining notes are on the crystal's structure and ground state.", "In our tests on oxides, the gap in r²SCAN with a U missed measured ones by 0.5 eV on average, and was about as often too wide as too narrow.", "r²SCAN+U can choose the wrong magnetic order, or give one to a crystal that really has none."], "values": {"electronic_permittivity": 3.15, "refractive_index": 1.77, "principal_refractive_indices": [1.676, 1.788, 1.857], "birefringence": 0.181, "reflectance_below_the_gap": 0.078, "electronic_polarisability_Å3_per_formula_unit": 8.88, "electronic_permittivity_tensor": [[3.26, 0, -0.29], [0, 3.2, 0], [-0.29, 0, 3.0]], "born_charges_e": [{"site": "Mn", "mean": 3.47, "tensor": [[3.51, -0.71, -0.16], [-0.91, 3.62, -0.17], [-0.7, -0.32, 3.28]]}, {"site": "H", "mean": 0.67, "tensor": [[1.12, -0.34, -0.2], [-0.4, 0.49, 0.13], [-0.2, 0.09, 0.39]]}, {"site": "P", "mean": 4.29, "tensor": [[4.23, 0, -1.3], [0, 4.39, 0], [0.54, 0, 4.23]]}, {"site": "O1", "mean": -1.28, "tensor": [[-1.59, 0, -0.09], [0, -1.0, 0], [-0.12, 0, -1.26]]}, {"site": "O2", "mean": -1.98, "tensor": [[-2.34, 0.85, 1.21], [0.77, -1.72, -0.82], [0.81, -0.69, -1.86]]}, {"site": "O3", "mean": -1.92, "tensor": [[-1.85, 0.43, -0.24], [0.5, -2.27, 0.88], [-0.47, 0.93, -1.65]]}]}, "structure": {"cell": {"a": 6.864, "b": 7.574, "c": 7.396, "beta": 112.02}, "sites": [["Mn", "4c", 0.25, 0.25, 0], ["H", "8f", 0.088, 0.0238, 0.7033], ["P", "4e", 0, 0.4226, 0.25], ["O", "4e", 0, 0.8999, 0.25], ["O", "8f", 0.0368, 0.306, 0.0969], ["O", "8f", 0.1971, 0.461, 0.8452]], "relaxed_in": "r²SCAN+U (U = 1.7 eV on Mn)", "starting_structure": "a measured one from the Crystallography Open Database"}, "ground_state": {"method": "r²SCAN+U", "program": "dft", "energy_above_hull_meV_per_atom": 0, "magnetic_order": "antiferromagnetic"}, "run_times": {"this_property": ["HSE06 single point (36 atoms, 16 k-points, spin-polarised): 3.9 min on 16 vCPUs (AMD EPYC).", "HSE06 DFPT permittivity and Born charges with their ground state (36 atoms, 16 k-points, further k-points of its own for the field's response, spin-polarised): 4.7 min on 32 vCPUs (AMD EPYC).", "Together these used 3.6 vCPU-hours."]}}